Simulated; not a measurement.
{"formula": "MgZn2Ga5", "space_group": "Immm", "property": "orbital make-up of the electronic states", "method": {"name": "r²SCAN, with Löwdin's projections of the states", "program": "our DFT code", "known_error": "In our tests on 61 crystals, our DFT code and VASP agreed within 0.05 eV on a centre and 1 point on a share nine times in ten, but another choice of orbitals often changes a share by 10 to 60% of itself, and typically moves a centre by 0.1 eV, or by 0.3 for an early metal's d and 0.7 for a metal's p."}, "notes": ["Our DFT code projects the states on free atoms' orbitals, made orthogonal by Löwdin's method, and our own script averages over energy, so counts and shares are approximate.", "A shell's centre is the mean energy of the middle 80% of its filled states, over all its element's atoms, and its marks are the means around their 10% and 90% points. Its count includes its share of the bonds, so a formally empty shell has one too.", "In our tests against measurement (in arXiv:1505.05245 and arXiv:2007.11150), r²SCAN put the d states of Zn and Cd 1.6 to 3.2 eV too high.", "Energies are from the Fermi level, and states are counted down to −17 eV. A shell may have gaps between its marks, so its centre is a mean and needn't be a level. Weight in a distant band can pull a mark far out, and the centre too.", "Densities of states are of both spins, and are converged to about 5%, except beside narrow peaks and in dips. Those at the Fermi level are averaged over about 0.1 eV, so beside a steep edge they take in its tail.", "The rest of the states lies in shells that aren't named, such as most elements' outer s, or in no orbital, as between the atoms. Most metals' empty p shells aren't projected on, so their neighbours' counts and shares take in part of that weight."], "structure": {"cell": {"a": 3.858, "b": 7.498, "c": 9.881}, "sites": [["Mg", "2a", 0, 0, 0], ["Zn", "4j", 0.5, 0, 0.2321], ["Ga", "2d", 0.5, 0, 0.5], ["Ga", "8l", 0, 0.1943, 0.3639]], "relaxed_in": "r²SCAN", "starting_structure": "a calculated one from the Alexandria database"}, "values": {"filled_shells": {"Zn 3d": {"electrons_per_atom": 9.9, "centre_eV": -8.09, "lower_mark_eV": -8.4, "upper_mark_eV": -7.7}, "Ga 4s": {"electrons_per_atom": 1.3, "centre_eV": -6.15, "lower_mark_eV": -10.5, "upper_mark_eV": -1.4}, "Ga 4p": {"electrons_per_atom": 2.4, "centre_eV": -4.2, "lower_mark_eV": -9.1, "upper_mark_eV": -0.9}}, "states_at_the_fermi_level_per_eV_per_atom": 0.29, "mean_states_per_eV_per_atom_in_ranges_from_the_fermi_level": {"−1.5 to 0 eV": 0.29, "−0.3 to 0 eV": 0.25, "0 to 0.3 eV": 0.35, "0 to 1.5 eV": 0.36}, "shares_at_the_fermi_level_percent": {"Ga 4p": 52, "Ga 4s": 22, "Zn 3d": 1, "the rest": 25}, "states_at_the_fermi_level_per_eV_per_atom_of_its_element": {"Zn 3d": 0.013, "Ga 4s": 0.1, "Ga 4p": 0.24}}, "ground_state": {"method": "r²SCAN", "program": "our DFT code", "energy_above_hull_meV_per_atom": 118, "magnetic_order": "none"}, "notes_on_the_results": {"notes": ["Within 1.5 eV of the Fermi level the density of states, per eV and atom and averaged over about 0.1 eV, is highest (0.40) at +0.30 eV. Within 1.5 eV of the Fermi level it is lowest (0.24) at −0.25 eV."]}, "run_times": {"this_property": ["Our DFT code, r²SCAN single point with density of states (8 atoms, 10×10×10 k-mesh, 19×19×19 k-mesh for the density of states): 44 s on 16 vCPUs (AMD EPYC)."]}}